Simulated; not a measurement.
{"formula": "V2MoCr", "space_group": "Imm2", "property": "magnetocrystalline anisotropy and orbital moments", "method": {"name": "r²SCAN with spin–orbit coupling, in the projected form, by second variation, summed by tetrahedra", "program": "dft", "known_error": "On 20 ferromagnetic metals in our tests, given their measured structures and orders, it had the measured easy direction for 16 and the anisotropy constant within a factor of two for 10, but another order can reverse its sign. r²SCAN has no unique form for spins that can tilt. On 60 random magnets with small cells, in the DFT code but with smearing, older PAW data and coarser k-meshes, the spin–orbit part in its multicollinear form, which we trust less, differed from the projected form's by a median of 21%, and had the other sign for 6. In the projected form, second variation came within 10% of self-consistent runs for 56 of the 58 of those that had both."}, "notes": ["The anisotropy is for 0 K, and includes the dipolar energy. We haven't tested the orbital moments against measurements.", "The remaining notes are on the crystal's structure and ground state.", "r²SCAN puts the magnetic metals Cr, Fe and Co too low in energy beside many of their compounds, so one that has been made can seem unstable, most of all where that element is among its competing phases.", "r²SCAN can give a metal moments that are too large, or that the real one lacks, and can choose the wrong order."], "structure": {"cell": {"a": 2.998, "b": 4.148, "c": 8.666}, "sites": [["V", "2a", 0, 0, 0], ["V", "2b", 0, 0.5, 0.2442], ["Mo", "2a", 0, 0, 0.4922], ["Cr", "2b", 0, 0.5, 0.7474]], "relaxed_in": "r²SCAN", "starting_structure": "a calculated one from the Alexandria database"}, "values": {"anisotropy_constant_MJ_per_m3": 0.1, "anisotropy_energy_meV_per_magnetic_atom": 0.018, "easy_axis": "a", "hard_axis": "b", "direction_is_clear_of_the_k_point_error": true, "orbital_moments_μB": {"spins along a": {"V1": -0.007, "V2": -0.02, "Cr": -0.007}, "spins along c": {"V1": -0.006, "V2": -0.015, "Cr": -0.006}}}, "ground_state": {"method": "r²SCAN", "program": "dft", "energy_above_hull_meV_per_atom": 62, "magnetic_order": "ferrimagnetic"}, "notes_on_the_results": {"notes": ["In the calculated order, spins are opposed in all of the Cr–V2 pairs at 2.56 Å and in none of the Cr–Cr pairs at 3.00 Å. An element's sites are numbered as they come in the structure. The real crystal's pattern can be another.", "Spin–orbit coupling is added to the collinear state by second variation. In r²SCAN the spin moments within atomic spheres are V1 0.24, V2 0.89, Mo 0.05, Cr −1.20 μB. The magnetic atoms are taken to be those of V2 and Cr.", "The easiest direction is a. Spins along c cost 0.0176 meV per magnetic atom more, and along b, the hardest, 0.0416. The barrier between the first two is K = 0.105 MJ/m³, to within about 0.052 from the k-points and how they are summed.", "In meV per magnetic atom, the energy along c less that along a is made of +0.0144 from spin–orbit coupling in second variation with smearing, +0.0040 from removing the smearing and −0.0008 from the dipolar fields between the atoms (without a sample's shape). Half the change in each element's spin–orbit energy is V +0.0020, Mo +0.0146, Cr −0.0021. That splits what two elements cause together equally between them, and would add up to the first part if second order were exact.", "Orbital moments are means over a site's atoms, projected on orthogonalised (Löwdin) atomic orbitals, in second variation, and positive where parallel to the atom's spin.", "The dipolar part is summed over the spin density of the run without spin–orbit coupling. It leaves out each atom's field on itself, taking an atom to be all the points that lie nearest to it. With touching spheres as the atoms, it would be −0.0011 meV per magnetic atom, in place of −0.0008.", "In its projected form, r²SCAN sees the spin density only along the direction that is being tested, so a tilt of the spins away from that direction has no exchange field.", "The finest k-mesh has 7,776 points. The directions' energies are summed on it by tetrahedra, which have no smearing but converge more slowly with the k-mesh. The density, the spin and orbital moments and the elements' shares have a Gaussian smearing of 0.1 eV. The PAW data and the cutoff, of 528 eV, are the defaults of the DFT code."]}, "run_times": {"this_property": ["r²SCAN single point (4 atoms, 972 k-points, spin-polarised): 36 s on 4 vCPUs (Intel Xeon).", "NumPy and SciPy, dipolar sum over the spin density: 2 s on 4 vCPUs (Intel Xeon).", "r²SCAN single point with force-theorem magnetic anisotropy, continued from the converged state (4 atoms, 972 k-points, 7,776-point k-mesh for the non-self-consistent bands, spin-polarised): 4.0 min on 4 vCPUs (Intel Xeon).", "Together these used 19 vCPU-minutes."]}}